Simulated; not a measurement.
{"formula": "SrSi2", "space_group": "P4_332", "property": "plasma frequency and Fermi velocity", "method": {"name": "r²SCAN", "program": "The DFT code and BoltzTraP2 26.3.1", "known_error": "In our tests on 28 metals, its plasma frequencies missed the measured ones by 13% in the median and were mostly too high, most of all in the magnets Fe and FeSn, at 1.7 and 2.6 times the measured."}, "notes": ["BoltzTraP2 interpolated the bands from 204 irreducible k-points. The sums over the Fermi surface are at 300 K, without spin–orbit coupling. The plasma frequency is Drude's, unscreened. All electrons are taken to have one mean free path λ, which isn't calculated. Correlations that make electrons heavier are left out."], "caution": "Some of these results are doubtful; see the notes after them.", "values": {"plasma_frequency_eV": 0.7, "rms_fermi_velocity_1e5_m_per_s": 2.19, "resistivity_times_mean_free_path_1e-16_ohm_m2": 268}, "structure": {"cell": {"a": 6.544}, "sites": [["Sr", "4a", 0.125, 0.125, 0.125], ["Si", "8c", 0.4218, 0.4218, 0.4218]], "relaxed_in": "r²SCAN", "starting_structure": "a measured one from the Crystallography Open Database"}, "ground_state": {"method": "r²SCAN", "program": "dft", "energy_above_hull_meV_per_atom": 0, "magnetic_order": "none"}, "notes_on_the_results": {"notes": ["In this method it has few carriers, whose number rests on a slight overlap of the bands, so these figures are only rough.", "The remaining notes are on the crystal's structure and ground state.", "The ground state's bands, in r²SCAN, touch or overlap only slightly, and that functional can close a real gap."]}, "run_times": {"this_property": ["r²SCAN single point with band energies, 2 runs (12 atoms, 256 k-points): 11 s (bands at 19 k-points) and 15 s (bands at 40 k-points) on 4 vCPUs (AMD EPYC).", "r²SCAN single point with band energies, 5 runs (12 atoms, 256 k-points): from 6 s (bands at 85 k-points) to 19 s (bands at 320 k-points) on 16 vCPUs (AMD EPYC), summing to 73 s.", "BoltzTraP2, band interpolation and Boltzmann transport, 4 runs (12 atoms, 2 bands): from 2 s (19 irreducible k-points) to 3 s (204 irreducible k-points) on 4 vCPUs (AMD EPYC), summing to 10 s.", "Together these used 22 vCPU-minutes."]}}